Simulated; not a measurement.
{"formula": "Rb2PdTe2", "space_group": "Immm", "property": "phonon spectrum", "method": {"name": "harmonic phonons by finite displacements in r²SCAN+rVV10", "program": "The DFT code for the forces and phonopy 4.13 for the interpolation, with our own scripts for the force constants and sums", "known_error": "In our tests of r²SCAN on insulators without moments, the highest optical frequency at Γ, without any longitudinal shift, was typically 1.3% from the measured one (91 crystals) and the entropy at 298 K 1.2% (62), with nine in ten within about 6 and 4%, but one soft polar mode was 30% too low."}, "notes": ["The force constants are from frozen waves at 5 distinct wavevectors, on a superlattice that is at least 8 Å across.", "The LO–TO splitting is from Born charges and ε∞ found by perturbation theory with r²SCAN.", "The optical frequencies at Γ are without the shift of the longitudinal modes.", "The sums over the modes are given whether or not the crystal survives to each temperature, and leave out anharmonicity and thermal expansion.", "An instability between the calculated wavevectors could be missed, as could a weak one to a uniform strain.", "The Debye temperature is that of a Debye spectrum with the same mean frequency, and can lie far from the usual one, which rests on the sound waves.", "The dispersion's lines are in the reciprocal axes of the conventional cell, and run from Γ up to the wave that doubles the primitive cell. A point with * is interpolated, which is least sure for the lowest branches, and can make a real mode imaginary. At ζ = 0 the longitudinal modes have their shift for that direction. On a superlattice under 10 Å across, a low mode with * can be off by half or more, as one was in our test of HfVGe.", "Wavevectors q are in the reciprocal axes of the conventional cell.", "The values leave out spin–orbit coupling.", "The remaining notes are on the crystal's structure and ground state.", "Without spin–orbit coupling, a narrow gap in r²SCAN+rVV10 of a compound of Sb, Te, Hg or Tl can be too wide as well as too narrow.", "With spin–orbit coupling a gap in r²SCAN+rVV10 is usually too narrow, so it needn't be nearer the real one than the gap without."], "caution": "Some of these results are doubtful; see the notes after them.", "structure": {"cell": {"a": 4.028, "b": 8.082, "c": 10.614}, "sites": [["Rb", "4i", 0, 0, 0.3013], ["Pd", "2b", 0, 0.5, 0.5], ["Te", "4g", 0, 0.2155, 0]], "relaxed_in": "r²SCAN+rVV10", "starting_structure": "a calculated one from the Materials Project"}, "values": {"has_imaginary_modes": null, "highest_frequency_cm-1": 202, "optical_frequencies_at_gamma_cm-1": [43, 50, 59, 72, 83, 87, 93, 111, 122, 148, 194, 196], "highest_longitudinal_frequency_at_gamma_cm-1": 202, "frequencies_at_zone_boundary_cm-1": {"q = (0, 0, 1)": [4, 40, 47, 59, 59, 61, 64, 83, 84, 102, 106, 122, 144, 194, 196], "q = (0, 1/2, 1/2)": [30, 33, 47, 48, 49, 54, 70, 80, 92, 93, 109, 123, 145, 194, 195], "q = (1/2, 0, 1/2)": [41, 43, 63, 68, 74, 77, 78, 85, 88, 98, 105, 119, 138, 193, 193], "q = (1/2, 1/2, 0)": [43, 54, 58, 64, 68, 79, 81, 83, 92, 93, 101, 123, 137, 190, 193]}, "dispersion_cm-1": {"(ζ, 0, 0)": {"ζ = 0": [0, 0, 0, 43, 50, 66, 72, 83, 87, 93, 111, 122, 148, 194, 202], "ζ = 1/4*": [14, 47, 50, 60, 65, 65, 70, 85, 91, 97, 105, 124, 134, 193, 201], "ζ = 1/2*": [37, 48, 54, 72, 75, 82, 83, 83, 85, 96, 105, 120, 138, 193, 193], "ζ = 3/4*": [44, 55, 58, 64, 65, 73, 74, 84, 86, 94, 96, 122, 131, 193, 199], "ζ = 1": [4, 40, 47, 59, 59, 61, 64, 83, 84, 102, 106, 122, 144, 194, 196]}, "(0, ζ, 0)": {"ζ = 0": [0, 0, 0, 43, 50, 59, 83, 87, 88, 93, 111, 122, 148, 195, 196], "ζ = 1/4*": [16, 20, 27, 46, 50, 54, 77, 86, 90, 93, 110, 123, 147, 195, 195], "ζ = 1/2*": [33, 33, 45, 47, 49, 52, 73, 79, 89, 97, 107, 123, 146, 194, 195], "ζ = 3/4*": [20, 44, 48, 49, 56, 58, 69, 79, 87, 102, 103, 123, 144, 194, 195], "ζ = 1": [4, 40, 47, 59, 59, 61, 64, 83, 84, 102, 106, 122, 144, 194, 196]}, "(0, 0, ζ)": {"ζ = 0": [0, 0, 0, 43, 50, 59, 72, 83, 93, 96, 122, 124, 148, 194, 196], "ζ = 1/4*": [2, 14, 23, 46, 50, 59, 71, 83, 92, 96, 122, 123, 147, 194, 196], "ζ = 1/2*": [4, 27, 42, 48, 52, 60, 67, 83, 89, 97, 118, 122, 146, 194, 196], "ζ = 3/4*": [4, 36, 47, 55, 59, 60, 63, 83, 85, 99, 112, 122, 145, 194, 196], "ζ = 1": [4, 40, 47, 59, 59, 61, 64, 83, 84, 102, 106, 122, 144, 194, 196]}}, "density_of_states": {"bin_width_cm-1": 20, "percent_of_modes": [1, 6, 19, 19, 22, 7, 11, 2, 0, 13, 0]}, "mean_frequency_cm-1": 94, "mean_frequency_by_element_cm-1": {"Rb": 71, "Pd": 131, "Te": 99}, "debye_temperature_of_the_mean_frequency_K": 181, "widest_gap_cm-1": 42, "branch_groups": [{"branches": 13, "range_cm-1": [0, 148], "kinetic_energy_percent": {"Rb": 46, "Te": 42, "Pd": 12}}, {"branches": 2, "range_cm-1": [190, 202], "kinetic_energy_percent": {"Pd": 71, "Te": 29}}], "zero_point_energy_meV_per_atom": 17.5, "vibrational_free_energy_meV_per_atom": {"50 K": 16, "100 K": 7, "200 K": -26, "298 K": -70, "600 K": -250, "1000 K": -550}, "vibrational_entropy_J_per_K_mol_atoms": {"50 K": 10.2, "100 K": 22.8, "200 K": 38.5, "298 K": 48.1, "600 K": 65.3, "1000 K": 78.0}, "isochoric_heat_capacity_J_per_K_mol_atoms": {"50 K": 14.7, "100 K": 21.0, "200 K": 23.8, "298 K": 24.4, "600 K": 24.8, "1000 K": 24.9}, "isochoric_specific_heat_at_298_K_J_per_g_K": 0.229, "mean_on_site_force_constant_N_per_m": {"Rb": 27, "Pd": 133, "Te": 91}, "rms_displacement_along_one_axis_at_298_K_Å": null, "rms_displacement_along_one_axis_at_0_K_Å": null, "rms_displacement_by_axis_at_298_K_Å": null}, "ground_state": {"method": "r²SCAN+rVV10", "program": "dft", "energy_above_hull_meV_per_atom": 0, "magnetic_order": "none"}, "notes_on_the_results": {"notes": ["The mode of 4 cm⁻¹ at the zone-boundary point q = (0, 0, 1) is within the calculation's noise of zero, and so might be imaginary.", "The zone's boundary is listed only where a wave doubles the cell. The softest mode there has 50% of its kinetic energy on Te, 30% on Rb and 19% on Pd, and moves the atoms mostly along a.", "A mode at Γ or on the zone's boundary is too soft, beside the calculation's noise, to be sure of its frequency or that it's real, so the displacements are unsettled and may be far off, and the sums at 50 to 200 K are less sure than the rest."]}, "run_times": {"this_property": ["r²SCAN+rVV10 single point (5 atoms, 360 k-points): 17 s on 4 vCPUs (AMD EPYC).", "r²SCAN+rVV10 single point, 25 runs: from 13 s (5 atoms, 360 k-points) to 30 s (10 atoms, 180 k-points) on 16 vCPUs (AMD EPYC), summing to 10 min.", "r²SCAN DFPT permittivity and Born charges with their ground state (5 atoms, 135 k-points, 648-point k-mesh for the density and further k-points of its own for the field's response): 38 s on 16 vCPUs (AMD EPYC).", "phonopy, phonon spectrum and thermal properties from given force constants (5 atoms): 3 s on 4 vCPUs (Intel Xeon).", "phonopy, phonon density of states from given force constants (5 atoms): 1 s on 4 vCPUs (Intel Xeon).", "phonopy, phonon dispersion from given force constants (5 atoms): 2 s on 4 vCPUs (Intel Xeon).", "Together these used 2.8 vCPU-hours."]}}